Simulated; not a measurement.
{"film": "amorphous In–Zn oxide (In:Zn = 1:2)", "defect": "one added H", "method": "Plane-wave PAW DFT in VASP 6.6.1, with the potentials In_d, Ga_d_GW, Zn, O and H, at 450 eV, in a periodic amorphous cell of about 72 metal atoms, made self-consistent at the one k-point (¼, ¼, ¼). Each run begins with a rough one in PBEsol, which in a charged cell gives a BRMIX warning, as it starts from neutral atoms. Every run is a single point at a structure that r²SCAN relaxed in our DFT code, in a cell that a learned potential had quenched. A defect's structure is a minimum from a search about one site. It needn't be the lowest there, nor its charge the stable one. The cell has one defect for about 100 O, and a uniform background cancels any charge. Its O are matched to the perfect film's by the least movement, which also names any vacant site, and a distance from the defect is from the nearest of that site and its H. r²SCAN and LAK are meta-GGAs, and HSE06 is a screened hybrid. A shift is a core electron's binding energy, as XPS sees it, less its element's mean in the perfect cell. An initial-state shift has no hole, and is that of the depth of r²SCAN's 1s level, for the metals too. A shift with the hole comes from the cost in total energy of taking an electron from one atom's O 1s, In 3d, Ga 2p or Zn 2p shell and out of the cell, while the valence electrons relax, without spin, and the atoms and the other core electrons are held. That cost less the 1s level's depth is set against its mean over eight O, or two atoms of that metal, drawn at random from the perfect cell, and the difference is added to the initial-state shift. A defect's cell is aligned with the perfect one on the levels of the half of the atoms that lie furthest from the defect. The atoms described are any hydroxyl's O, the nearest metal to any H on metal and, where electrons are trapped, the nearby metal or pair of metals whose spheres gain most s electrons in r²SCAN. Beside an H, those must also match the metals that hold the electrons in our DFT code. If that leaves no O or no metal, the most changed one is added, which is that within 4 Å whose 1s level the defect moves most, up or down. In, Ga and Zn count as bonded to O within 2.65, 2.35 and 2.5 Å, and to H within 2.45, 2.2 and 2.25, and H to O within 1.3.", "film's_making": "The film is modelled by 7 cubic, periodic and stoichiometric cells of 156 atoms, with no surface and no hydrogen of their own. A learned potential cooled each from a melt, at 10 K/ps from 1,900 to 700 K, at no pressure. 1 more of this film's cells was dropped for beginning to crystallise. r²SCAN relaxed the cells to zero pressure, though a cube keeps a shear stress of about 1 GPa, and aged them: it put a vacancy (neutral, and +2) or a proton at each O, or a hydride beside each metal atom, relaxed, undid that and relaxed again, and kept any form that was over 0.04 eV lower with no O–O or metal–metal bond. A wider search can still find lower ones. A sputtered or ALD film isn't made so, and its structure may differ.", "known_errors": "An initial-state shift can have the wrong sign beside a defect: in our first 450 or so defects, r²SCAN's hole added 0.4 to 1.0 eV at a hydroxyl, and took 0.3 to 1.0 eV from a metal with trapped electrons, 0.2 ± 0.1 from a hydride's metal and 0.1 ± 0.2 from an O beside a vacancy. Beside a charged defect that was alone, with no free carriers, the shifts would be roughly 0.2 eV higher for each positive charge and lower for each negative one, which can be 100% of them, and that isn't added. The few drawn atoms leave the zero of the shifts with a hole unsure by about 0.04 eV, or 8% of a shift of 0.5 eV. In five defects' cells, a cutoff of 600 eV or four k-points moved r²SCAN's shifts by at most 0.01 eV, or 2% of their mean size. Between gases, such shifts were within about 5% of those of PySCF with all electrons, though each metal had only two or three gases. No larger cell was tried, and no second code has repeated a film.", "lab_check": "Against hydroxyls' measured O 1s shifts in eight crystalline hydroxides and oxyhydroxides, r²SCAN's were 14% (0.16 eV) off on average, mostly too small, which passes our bar of 25%. LAK's and HSE06's were 12% off. In amorphous InGaZnO₄, ZnGa₂O₄ and ZnAl₂O₄, seven separations of O 1s from a metal's line, less the same in that metal's own oxide, were 92% (0.23 eV) off in r²SCAN, which misses that bar, though the sources themselves scatter by 0.1 to 0.3 eV. The shifts of metal–metal bonds in GaSe and InSe had the right sign and were 33% too small, but are too few for a test. No shift at a vacancy or a hydride was checked.", "series": "XPS shifts: added H atoms in amorphous In–Zn oxide (In:Zn = 1:2)", "cell": {"name": "cell 2, site 94", "atoms_with_no_defect": "In24 Zn48 O84", "side_Å": 12.53, "film's_density_g/cm³": 6.17}, "charge": "−1", "hydrogen_is": "a hydroxyl", "atoms_within_4_Å_of_the_defect_or_described_below,_by_their_numbers_in_this_cell,_xyz_in_Å": "H 156: 0.00 0.00 0.00; O 99: -0.58 -0.59 0.51; O 73: 1.84 0.56 -1.31; Zn 51: -1.71 0.83 1.61; Zn 57: -2.22 -1.09 -0.47; Zn 26: 2.65 -0.55 0.12; O 80: -0.64 2.45 -1.39; In 23: 0.09 -2.88 -0.44; O 102: -0.69 2.42 1.75; O 94: 2.05 -2.17 -0.77; Zn 37: 0.31 3.11 0.28; O 100: -2.50 0.01 -1.98; Zn 34: 1.73 -1.16 -2.42; In 1: 0.28 1.21 -2.96; O 84: 2.57 -0.03 1.93; O 116: 0.06 -2.23 -2.58; Zn 63: -2.59 1.85 -1.39; O 104: -3.14 1.52 0.46; Zn 30: -1.27 -0.96 -3.22; O 136: -2.00 -2.99 -0.86; O 149: 0.16 -0.96 3.80; O 120: -1.63 -2.89 2.14", "about_this_form": ["A wider search in r²SCAN has since found a lower form at this site and charge.", "In r²SCAN this form's highest filled level lies over the conduction edge or within 0.3 eV of it, so in a larger cell the band may take its electrons.", "Its H is bonded as at charge +1, and metals nearby trap the two further electrons. Except in Ga-rich films with no In, such forms nearly always lie over their site's form at +1 in HSE06, even with the Fermi level at the conduction edge.", "The film doesn't go back once this defect is undone, so its changes include a lasting rearrangement."], "atoms": [{"line": "O 1s of atom 99", "is": "a hydroxyl's O", "neighbours_(and_how_many_O_each_metal_has)": "Zn at 1.98 Å (4 O), Zn at 2.12 Å (4 O), In at 2.57 Å (6 O); H at 0.973 Å", "from_the_defect_Å": 0.97, "in_the_perfect_film": "Zn at 1.96 Å (4 O), Zn at 2.00 Å (4 O), Zn at 2.04 Å (4 O), In at 2.30 Å (6 O)", "moved_from_there_Å": 0.07, "initial-state_shift_in_r²SCAN_eV": 0.99, "of_which_the_change_from_the_perfect_film_eV": 1.0, "shift_with_the_hole_eV": {"r²SCAN": 1.71, "LAK": 1.87, "HSE06": 1.72}}, {"line": "In 3d of atom 1", "is": "a metal with a share of the trapped electrons", "neighbours": "O at 2.18, 2.20, 2.26 and 2.36 Å; nearest metal Zn at 2.68 Å", "from_the_defect_Å": 3.21, "in_the_perfect_film": "O at 2.08, 2.13, 2.15, 2.17 and 2.18 Å; nearest metal Zn at 2.87 Å", "moved_from_there_Å": 0.26, "s_electrons_gained_in_r²SCAN": 0.17, "initial-state_shift_in_r²SCAN_eV": 0.35, "of_which_the_change_from_the_perfect_film_eV": 0.16, "shift_with_the_hole_eV": {"r²SCAN": -0.26, "LAK": -0.26, "HSE06": -0.34}}], "other_atoms_within_4_Å": {"columns": "the atom (and its neighbours), its distance from the defect in Å, its initial-state shift in r²SCAN, and the change in that from the perfect film, in eV", "rows": ["O 73 (InZn3) 2.33 -0.10 -0.17", "Zn 51 (4 O) 2.49 0.29 0.19", "Zn 57 (4 O) 2.52 -0.10 -0.03", "Zn 26 (4 O) 2.71 -0.23 -0.14", "O 80 (In2Zn2) 2.89 0.52 -0.20", "In 23 (6 O) 2.91 0.20 0.10", "O 102 (Zn3) 3.07 -0.31 -0.02", "O 94 (InZn3) 3.08 -0.12 -0.13", "Zn 37 (4 O) 3.14 0.07 -0.08", "O 100 (Zn4) 3.19 -0.18 0.26", "Zn 34 (4 O) 3.19 0.01 -0.11", "O 84 (In2Zn2) 3.22 -0.34 -0.06", "O 116 (InZn3) 3.41 -0.32 -0.34", "Zn 63 (4 O) 3.47 -0.10 -0.04", "O 104 (InZn3) 3.52 0.04 0.14", "Zn 30 (3 O, was 4 O) 3.59 0.56 0.77", "O 136 (In3Zn, was In2Zn2) 3.70 -0.48 -0.45", "O 149 (In3) 3.92 0.17 0.01", "O 120 (In2Zn, was In3Zn) 3.95 -0.43 -0.54"]}, "initial-state_shifts_in_r²SCAN_of_the_cell's_83_O_other_than_a_hydroxyl's": {"mean_change_from_the_perfect_film_of_the_11_within_4_Å_eV": -0.14, "greatest_eV": {"here": 0.87, "at_the_same_sites_in_the_perfect_film": 0.76}, "number_over_+0.8_eV": {"here": 1, "at_the_same_sites_in_the_perfect_film": 0}}, "rough_addition_to_the_shifts_beside_the_defect_if_it_were_alone,_with_no_background_or_free_carriers,_as_a_point_charge_in_the_film's_calculated_static_permittivity_eV": -0.19, "mean_seconds_for_one_hole_on_16_vCPUs,_with_the_last_two_starting_from_r²SCAN's_orbitals": {"the start in PBEsol": 215, "r²SCAN": 338, "LAK": 372, "HSE06": 2074}, "run_times": ["r²SCAN ground state, with core levels and field gradients, in VASP, 2 runs (156 to 157 atoms): 508 to 553 s each on 16 vCPUs (AMD EPYC).", "single points with a core hole in r²SCAN, then LAK, then HSE06, in VASP, 2 runs (157 atoms): 2,737 to 3,265 s each on 16 vCPUs (AMD EPYC).", "LAK ground state, with core levels and field gradients, in VASP (157 atoms): 1,459 s on 16 vCPUs (AMD EPYC).", "HSE06 ground state, with core levels and field gradients, in VASP (157 atoms): 2,331 s on 16 vCPUs (AMD EPYC)."]}